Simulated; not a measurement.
{"formula": "KFe2S3", "space_group": "Cmcm", "property": "effective masses", "method": {"name": "r²SCAN without spin–orbit coupling or phonons, as the bare bands' conductivity masses, averaged over each edge's carriers at 300 K", "program": "The DFT code and BoltzTraP2 26.3.1", "known_error": "We have no test on magnets or on bands as narrow as its electrons' and holes', whose masses depend strongly on the functional, and whose real carriers often hop as small polarons."}, "notes": ["A carrier's mass is the harmonic mean over directions.", "The distance to the next band is the least at one k-point, among the states within 0.1 eV of the edge.", "The masses are averaged over magnetic domains.", "The moments are held in their order, which a real crystal may have lost at 300 K. Another order, even of nearly the same energy, can halve or double a heavy mass.", "The remaining notes are on the crystal's structure and ground state.", "r²SCAN can choose the wrong magnetic order, or give one to a crystal that really has none."], "caution": "Some of these results are doubtful; see the notes after them.", "values": {"electron_mass_mₑ": 16, "electron_masses_by_direction_mₑ": {"along c": 11, "along a": 18, "along b": 24}, "electron_density_of_states_mass_mₑ": 13, "effective_density_of_conduction_states_at_300_K_per_cm3": 1.1e+21, "distance_to_the_next_conduction_band_of_its_spin_eV": 0.0, "hole_mass_mₑ": 3.7, "hole_masses_by_direction_mₑ": {"along c": 1.8, "along a": 7.7, "along b": 8.0}, "hole_density_of_states_mass_mₑ": 5.5, "effective_density_of_valence_states_at_300_K_per_cm3": 3.2e+20, "distance_to_the_next_valence_band_of_its_spin_eV": 0.0}, "structure": {"cell": {"a": 9.016, "b": 11.21, "c": 5.464}, "sites": [["K", "4c", 0, 0.1709, 0.25], ["Fe", "8e", 0.352, 0, 0], ["S", "4c", 0, 0.6157, 0.25], ["S", "8g", 0.2199, 0.8877, 0.25]], "relaxed_in": "r²SCAN", "starting_structure": "a measured one from the Crystallography Open Database"}, "ground_state": {"method": "r²SCAN", "program": "dft", "energy_above_hull_meV_per_atom": 0, "magnetic_order": "antiferromagnetic"}, "notes_on_the_results": {"notes": ["Two bands of one spin meet at the valence top.", "The gap of these bands, 1.34 eV, is well under HSE06's, 2.38, but HSE06 can overstate the gaps of such compounds, so either may be the nearer.", "The magnetic cell is twice as large as the crystal's primitive cell. That folds the bands, so the next band can be the same one, brought from another wavevector.", "The remaining notes are on the crystal's structure and ground state.", "Without a U, the gap in r²SCAN of a compound with moments on an open d shell can be several times too narrow."]}, "run_times": {"this_property": ["r²SCAN single point with band energies, 6 runs (24 atoms, 64 k-points, spin-polarised): from 14 s (bands at 1 k-point) to 1.8 min (bands at 320 k-points) on 16 vCPUs (AMD EPYC), summing to 6.5 min.", "BoltzTraP2, band interpolation and Boltzmann transport (24 atoms, 36 bands, 484 irreducible k-points): 10 s on 4 vCPUs (Intel Xeon).", "Together these used 1.7 vCPU-hours."]}}